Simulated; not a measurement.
{"formula": "CuZn", "space_group": "Pm-3m", "property": "the elastic constants, and the bulk, shear and Young's moduli", "method": {"name": "small strains, starting from the crystal as relaxed in r²SCAN+rVV10", "program": "our DFT code", "run_in": "r²SCAN+rVV10", "as_run": ["Our DFT code strained the relaxed crystal, in r²SCAN+rVV10."], "in_general": "The cell is strained slightly along each independent direction, its atoms are relaxed, and the elastic constants are read from the stresses, in the ground state's own method and magnetic order. The moduli are Hill's means for a dense polycrystal at 0 K. They say how a perfect crystal gives at first, and nothing of when it yields or breaks. Our DFT code, VASP or ABINIT gives the forces and stresses, and our own scripts fit the constants to them. Outside our DFT code they also relax the atoms, and they correct VASP's stress for its cutoff."}, "notes": ["Our DFT code strained the relaxed crystal, in r²SCAN+rVV10."], "caution": "Some of these results are doubtful; see the notes after them.", "values": {"bulk_modulus_in_GPa": 142, "shear_modulus_in_GPa": 42, "Young's_modulus_in_GPa": 115}, "structure": {"cell": {"a": 2.906}, "sites": [["Cu", "1a", 0, 0, 0], ["Zn", "1b", 0.5, 0.5, 0.5]], "relaxed_in": "r²SCAN+rVV10", "starting_structure": "a measured one from the Crystallography Open Database"}, "notes_on_the_results": {"notes": ["Elastic constants in GPa (atoms relaxed under strains of about 2%): C₁₁ = 154, C₁₂ = 137, C₄₄ = 103.", "A polycrystal, by Hill's mean: bulk modulus 142 GPa, shear modulus 42.1 GPa, Young's modulus 115 GPa, Poisson's ratio 0.37. The crystal is so anisotropic that the mean is only a rough guide, since Reuss's and Voigt's bounds put the shear modulus between 19.0 and 65.2 GPa."]}, "run_times": {"this_calculation": ["Our DFT code, r²SCAN+rVV10 relaxation in a fixed cell for the elastic constants, 2 runs (2 atoms, 28×28×28 k-mesh, 1 step): 42 to 45 s each on 16 vCPUs (AMD EPYC)."]}}